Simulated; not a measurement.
{"formula": "Ru2NbSn", "space_group": "I4/mmm", "property": "electric field gradients and quadrupole couplings", "method": {"name": "r²SCAN", "program": "dft", "known_error": "In our tests on 74 crystals, 83 quadrupole couplings of various elements lay typically 10% from the measured ones, and within 25% four times in five, though small ones can be far off."}, "notes": ["The gradients are for atoms at rest. Vzz is the tensor's principal value of largest size. A coupling is the size of eQVzz/h, for the isotope's tabulated quadrupole moment Q (Stone, IAEA, INDC(NDS)-0833, 2021).", "Spin–orbit coupling is left out, which can move the gradients at and beside Sn. In our tests it moved some heavy elements' by next to nothing, and Bi's in Bi₂Se₃ by over half."], "caution": "Some of these results are doubtful; see the notes after them.", "structure": {"cell": {"a": 4.299, "c": 6.94}, "sites": [["Ru", "4d", 0, 0.5, 0.25], ["Nb", "2a", 0, 0, 0], ["Sn", "2b", 0, 0, 0.5]], "relaxed_in": "r²SCAN", "starting_structure": "a calculated one from the Open Quantum Materials Database"}, "values": {"sites": {"Ru": {"Vzz_1e21_V_per_m2": 1.51, "asymmetry": 0.0, "isotope": "101Ru", "quadrupole_coupling_size_MHz": 16.8, "highest_NQR_line_MHz": 5.05}, "Nb": {"Vzz_1e21_V_per_m2": -0.63, "asymmetry": 0.0, "Vzz_axis": "along c", "isotope": "93Nb", "quadrupole_coupling_size_MHz": 4.84, "highest_NQR_line_MHz": 0.807}, "Sn": {"Vzz_1e21_V_per_m2": 2.24, "asymmetry": 0.0}}}, "ground_state": {"method": "r²SCAN", "program": "dft", "energy_above_hull_meV_per_atom": 21, "magnetic_order": "none"}, "notes_on_the_results": {"notes": ["By Löwdin's projections, Nb's d orbitals hold 4.06 electrons, and dxy + dx²−y² − (dxz + dyz)/2 − dz² is +0.01, with z along the axis of Vzz. These counts move charge from anions to cations, so they compare only between sites with like neighbours, and to about 0.03 electron. A positive imbalance makes Vzz more positive, but uneven p orbitals, which aren't counted, often outweigh it.", "At Ru and Sn, a coarser mesh of k-points may change the gradient by up to a quarter, or by 0.04 × 10²¹ V/m² where it is small."]}, "run_times": {"this_property": ["r²SCAN single point with electric field gradients (4 atoms, 16,000 k-points): 16 s on 16 vCPUs (AMD EPYC).", "r²SCAN single point with electric field gradients (4 atoms, 19×19×19 k-mesh): 28 s on 4 vCPUs (AMD EPYC).", "r²SCAN single point (4 atoms, 3,456 k-points): 22 s on 4 vCPUs (AMD EPYC).", "Together these used 7.6 vCPU-minutes."]}}